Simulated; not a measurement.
{"formula": "WMoSe4", "space_group": "P-6m2", "property": "point defect", "of": {"defect": "Gd on W's site"}, "method": {"name": "HSE06 supercell at one k-point, with the atoms held where r²SCAN+rVV10 left them after a search in PBEsol, and corrected for its size, with the 4f electrons of Gd held in the core, as many as Gd³⁺ has", "program": "VASP 6.6.1, with our DFT code for the band gap and the permittivities, and pydefect 0.10.1 for the correction", "known_error": "This sort of defect wasn't checked systematically, but donors' levels deeper than 0.1 eV were 0.3 eV from measured ones on average, and anion vacancies' 0.5 eV; any level at which the 4f shell of Gd gains or loses an electron is missing, and so is any charge that needs one."}, "notes": ["Charges from +1 to −1 were calculated, in a supercell of 54 atoms whose images lie 9.9 Å apart. There, at one mean-value k-point, away from Γ, VASP relaxed eight defect structures with PBEsol, and then, with r²SCAN+rVV10, the best at each charge that the defect held. A relaxation stops, often at its first step in the second functional, once it is predicted to gain under 4 meV more in the first or 8 meV in the second, and that gain is counted. One that runs out of steps may have up to 50 meV left. The size correction (after Kumagai and Oba) uses a static permittivity of 6.6 to 15.5 by axis."], "caution": "Some of these results are doubtful; see the notes after them.", "values": {"host_band_gap_eV": 1.42, "stable_charges": [0, -1], "further_charges_may_be_stable": true, "transition_levels": [{"charges": "0/-1", "above_valence_band_eV": 0.46, "below_conduction_band_eV": 0.96}]}, "structure": {"cell": {"a": 3.302, "c": 13.122}, "sites": [["W", "1a", 0, 0, 0], ["Mo", "1d", "1/3", "2/3", 0.5], ["Se", "2g", 0, 0, 0.3736], ["Se", "2h", "1/3", "2/3", 0.1269]], "relaxed_in": "r²SCAN+rVV10", "starting_structure": "a calculated one from the Alexandria database"}, "ground_state": {"method": "r²SCAN+rVV10", "program": "our DFT code", "energy_above_hull_meV_per_atom": 1, "magnetic_order": "none"}, "notes_on_the_results": {"notes": ["VASP then ran HSE06 on three of the defect's structures and on the perfect cell, with the atoms held. Those are the states that were stable in r²SCAN or might become so, and the hybrid hasn't tested any other charge. The valence-band top is the perfect cell's highest level, moved by r²SCAN's step from its k-point to the true top, and the gap of 1.4 eV is HSE06's by our DFT code. These values leave out spin–orbit coupling, which narrows the ground state's gap by 0.06 eV.", "As the Fermi level rises through the gap, the defect's charge goes from 0 to −1. (0/−1) lies 0.46 eV above the valence-band top and 0.96 eV below the conduction-band bottom. No positive state was found to be stable in the gap (though the crossing (+1/0) lies only 0.10 eV inside the valence band).", "Counting from the valence-band top, the study from r²SCAN+rVV10's energies, in the same gap, has (0/−1) at 0.22 eV. Not all of that study's levels are settled.", "At a charge of −1, it has 6 Se at 2.71 Å, where W had 6 Se at 2.53 Å. At a charge of 0, with three unpaired electrons and 91% of the atoms' spin on six W and one Gd, it has 6 Se at 2.72 Å, where W had 6 Se at 2.53 Å.", "At a charge of 0 a carrier has a wide orbital, which in so small a cell gains up to 0.12 eV too much by exchange with itself, so it may be bound that much less.", "The 4f electrons of Gd are held in the core, so any band edge, level or trapping that they would bring is left out. Not every starting structure settled in the search for a distortion that traps a hole at a charge of −1, so a lower state at a charge of 0 may have been missed.", "No charge more negative than −1 was calculated, though it may reach one, so a level may be missing. This Gd has three valence electrons fewer than the W that it replaces, so the defect could take electrons as far as a charge of −3, and may well have further acceptor levels. Each charge's spin was chosen in PBEsol, at a k-point that splits degenerate levels, so a higher one may be the true one. Only the nearest neighbours are listed, so longer bonds may be left out.", "The remaining notes are on the crystal's structure and ground state.", "At its size, the gap in r²SCAN+rVV10 is typically 20 to 40% too narrow, by our tests, and can be under half the real one."]}, "run_times": {"this_property": ["Our DFT code, r²SCAN single point, 2 runs (6 atoms): 7 s (98 k-points) and 10 s (363 k-points) on 4 vCPUs (AMD EPYC).", "Our DFT code, r²SCAN single point with band energies, 3 runs (6 atoms): from 7 s (98 k-points, bands at 70 k-points) to 16 s (98 k-points, bands at 18 k-points) on 4 vCPUs, summing to 30 s.", "Our DFT code, HSE06 single point with band energies (6 atoms, 128 k-points, bands at 2 k-points): 35 s on 16 vCPUs (AMD EPYC).", "Our DFT code, r²SCAN DFPT Γ-point phonons, permittivity and Born charges with their ground state (6 atoms, 300 k-points, further k-points of its own for the field's response): 34 s on 16 vCPUs (AMD EPYC).", "pydefect, finite-size charge corrections, 9 runs: 2 to 3 s each on 4 vCPUs (AMD EPYC), summing to 25 s.", "Its runs, timed or not, include those on the perfect crystal, and the semilocal search for the defect's structures."]}}